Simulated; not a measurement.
{"formula": "Y2ZrInO", "space_group": "P4/mmm", "property": "orbital make-up of the electronic states", "method": {"name": "r²SCAN, with Löwdin's projections of the states", "program": "our DFT code", "known_error": "In our tests on 61 crystals, our DFT code and VASP agreed within 0.05 eV on a centre and 1 point on a share nine times in ten, but another choice of orbitals often changes a share by 10 to 60% of itself, and typically moves a centre by 0.1 eV, or by 0.3 for an early metal's d and 0.7 for a metal's p."}, "notes": ["Our DFT code projects the states on free atoms' orbitals, made orthogonal by Löwdin's method, and our own script averages over energy, so counts and shares are approximate.", "A shell's centre is the mean energy of the middle 80% of its filled states, over all its element's atoms, and its marks are the means around their 10% and 90% points. Its count includes its share of the bonds, so a formally empty shell has one too.", "What a shell has below the lowest energy that is counted, as in the 2s bands of N, O and F, is left out, so its count can be short.", "Energies are from the Fermi level, and states are counted down to −12 eV, or −17 for In 5s. A shell may have gaps between its marks, so its centre is a mean and needn't be a level. Weight in a distant band can pull a mark far out, and the centre too.", "Densities of states are of both spins, and are converged to about 5%, except beside narrow peaks and in dips. Those at the Fermi level are averaged over about 0.1 eV, so beside a steep edge they take in its tail.", "The rest of the states lies in shells that aren't named, such as most elements' outer s, or in no orbital, as between the atoms. Most metals' empty p shells aren't projected on, so their neighbours' counts and shares take in part of that weight.", "The d shell of Y is wide enough to take in part of the neighbours' states, so its weight in the filled states and at the Fermi level can be too high.", "These states are calculated without spin–orbit coupling, which would split In 5p."], "caution": "The crystal's structure or ground state is in some doubt; see the notes after the results.", "values": {"filled_shells": {"Y 4d": {"electrons_per_atom": 2.1, "centre_eV": -2.21, "lower_mark_eV": -6.6, "upper_mark_eV": -0.3}, "Zr 4d": {"electrons_per_atom": 2.8, "centre_eV": -1.96, "lower_mark_eV": -6.8, "upper_mark_eV": -0.3}, "In 5s": {"electrons_per_atom": 1.1, "centre_eV": -6.22, "lower_mark_eV": -7.1, "upper_mark_eV": -5.0}, "In 5p": {"electrons_per_atom": 2.5, "centre_eV": -2.26, "lower_mark_eV": -3.5, "upper_mark_eV": -1.4}, "O 2p": {"electrons_per_atom": 4.8, "centre_eV": -6.87, "lower_mark_eV": -7.7, "upper_mark_eV": -6.1}}, "states_at_the_fermi_level_per_eV_per_atom": 0.5, "mean_states_per_eV_per_atom_in_ranges_from_the_fermi_level": {"−1.5 to 0 eV": 0.51, "−0.3 to 0 eV": 0.5, "0 to 0.3 eV": 0.73, "0 to 1.5 eV": 0.86}, "shares_at_the_fermi_level_percent": {"Y 4d": 50, "Zr 4d": 37, "In 5p": 5, "O 2p": 2, "In 5s": 1, "the rest": 7}, "states_at_the_fermi_level_per_eV_per_atom_of_its_element": {"Y 4d": 0.63, "Zr 4d": 0.92, "In 5s": 0.014, "In 5p": 0.11, "O 2p": 0.043}}, "structure": {"cell": {"a": 4.848, "c": 4.403}, "sites": [["Y", "2e", 0, 0.5, 0.5], ["Zr", "1a", 0, 0, 0], ["In", "1c", 0.5, 0.5, 0], ["O", "1b", 0, 0, 0.5]], "relaxed_in": "r²SCAN", "starting_structure": "a calculated one from the Alexandria database"}, "ground_state": {"method": "r²SCAN", "program": "our DFT code", "energy_above_hull_meV_per_atom": 141, "magnetic_order": "antiferromagnetic"}, "notes_on_the_results": {"notes": ["Within 1.5 eV of the Fermi level the density of states, per eV and atom and averaged over about 0.1 eV, is highest (1.22) at +0.70 eV. It stays above half of that from +0.08 to +1.48 eV. Within 1.5 eV of the Fermi level it is lowest (0.35) at −1.10 eV.", "The remaining notes are on the crystal's structure and ground state.", "DFT often gives a metal weak moments that the real one lacks, so this one's may not be real."]}, "run_times": {"this_property": ["Our DFT code, r²SCAN single point with density of states (10 atoms, 200 k-points, 1,500-point k-mesh for the density of states, spin-polarised): 26 s on 16 vCPUs (AMD EPYC)."]}}